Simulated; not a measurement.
{"material": "amorphous Al₆₈La₃₂ oxide", "family": "amorphous high-κ oxides", "design": {"base": "Al", "second": "La", "second_percent": 32, "third": null, "third_percent": 0, "fourth": null, "fourth_percent": 0, "nitrogen": 0}, "nominal_atomic_percent": {"Al": 27.2, "La": 12.8, "O": 60.0}, "method": "One cell of this glass, which learned potentials quenched from the melt and DFT then relaxed. One cell's values scatter about the glass's. Springs kept the hot anions from pairing. So fast a quench leaves more disorder than a real glass has, and the composition may really crystallise or unmix. VASP then calculated the cells in r²SCAN+rVV10 at one k-point, without spin. A cell counts as relaxed if no force is over 0.15 eV/Å. A learned potential proposes how the ions follow a strain or a field, and directions in which it slides are pinned. That can leave one cell's modulus a fifth too high. The moduli are Voigt's averages, an upper bound. Neighbours are counted within 1.32 times the cation's usual distance to its three nearest anions, and their means are over the cations. The mean bond length averages each kind of bond's median. The formation energy is from the elements' crystals and molecules, whose runs had their own cutoff and k-meshes, with no correction. The electrons' responses are plain r²SCAN's. The spectrum is of independent electrons on a finer mesh, with the empty bands raised by HSE06's shift. Tauc's line is fitted where α is 30,000 to 200,000 per cm, and no gap is given where it ends well below the cells' lowest transitions. The index is at 633 nm, from ε∞ in a finite field, with that spectrum's dispersion.", "check_against_measurements": {"summary": "Against measurements on dense films and bulk glasses of oxides and oxynitrides, this method's mean error, and its root-mean-square error in a change, were: density 1% low and 5% (45 cases); Young's modulus 18% low and 21% (29 cases); index 1% high and 3% (34 cases); dielectric constant κ 3% low and 37% (76 cases); Tauc gap 13% low and 23% (31 cases, and 1 with no value). Over amorphous materials of all sorts, they were 1% high and 2% for 50 bond lengths, and 1% high and 13% for 53 coordination numbers. No formation energy or thermal conductivity was compared.", "properties": {"density": {"bar": "met", "least_change_taken_as_resolved": "12%"}, "Young's modulus": {"bar": "missed, with an error in a change of 21% (23% among films), against a bar of 11% and 64% for predicting no change", "least_change_taken_as_resolved": "26%"}, "refractive index": {"bar": "missed, with an error in a change of 4.1% among films, against a bar of 3.5% and 19% for predicting no change", "least_change_taken_as_resolved": "7%"}, "dielectric constant κ": {"bar": "missed, with an error in a change of 37% (45% among films), against a bar of 15% and 90% for predicting no change", "least_change_taken_as_resolved": "57%"}, "Tauc gap": {"bar": "missed, with an error in a change of 23%, against a bar of 9% and 39% for predicting no change", "least_change_taken_as_resolved": "26%"}, "mean bond length": {"bar": "missed, with an error in a change of 2.7% among films, against a bar of 2% and 22% for predicting no change", "least_change_taken_as_resolved": "4%"}, "mean coordination number": {"bar": "missed, with an error in a change of 13% (15% among films), against a bar of 10% and 69% for predicting no change", "least_change_taken_as_resolved": "17%"}}}, "atoms_in_the_cell": {"Al": 27, "La": 13, "O": 60}, "density_g_per_cm3": 4.166, "youngs_modulus_gpa": 75.553, "mean_coordination": 4.85, "mean_bond_length_angstrom": 2.07, "formation_energy_ev_per_atom": -3.395, "bulk_modulus_gpa": 80.818, "shear_modulus_gpa": 28.104, "failures": [], "structure_from_the_learned_potential": {"cubic_cell_side_angstrom": 11.152, "positions_angstrom": {"Al": [[1.071, 4.445, 6.778], [2.243, 5.005, 9.573], [10.448, 10.822, 6.036], [6.403, 0.408, 6.871], [5.58, 10.515, 3.773], [4.615, 6.405, 10.669], [4.665, 3.637, 4.22], [10.945, 9.173, 3.396], [5.379, 2.997, 6.983], [0.242, 4.753, 0.338], [4.802, 9.14, 0.089], [7.083, 2.538, 10.757], [0.129, 7.988, 0.75], [2.413, 6.496, 1.113], [9.74, 6.372, 2.709], [0.786, 0.57, 2.407], [2.897, 9.335, 2.618], [6.903, 8.809, 5.301], [7.046, 10.722, 9.705], [0.29, 1.625, 7.126], [6.725, 2.06, 2.467], [9.634, 2.19, 1.35], [2.66, 11.113, 0.038], [5.621, 4.58, 9.074], [6.171, 5.731, 5.87], [8.628, 9.171, 7.638], [4.806, 1.235, 9.138]], "La": [[8.623, 6.776, 10.536], [10.526, 10.976, 10.157], [9.402, 3.413, 8.806], [10.016, 6.561, 5.845], [8.052, 9.659, 1.826], [3.318, 3.044, 0.797], [8.554, 3.159, 4.921], [5.714, 6.877, 2.78], [2.696, 1.02, 5.164], [0.897, 3.899, 3.479], [2.688, 7.175, 5.506], [1.486, 8.202, 8.754], [5.461, 8.229, 8.258]], "O": [[8.102, 7.861, 8.626], [1.465, 3.766, 10.486], [3.617, 9.972, 1.056], [3.688, 1.126, 10.422], [10.647, 8.278, 10.296], [10.097, 5.031, 10.17], [1.346, 5.308, 5.273], [5.672, 4.802, 7.282], [1.744, 8.057, 1.515], [10.076, 10.205, 4.464], [6.246, 10.502, 5.473], [8.304, 10.2, 10.726], [6.888, 2.09, 6.655], [0.994, 0.108, 6.467], [3.972, 7.949, 10.225], [10.922, 1.678, 8.787], [1.941, 5.391, 7.942], [6.067, 6.286, 9.716], [10.707, 7.478, 3.77], [10.085, 10.073, 7.658], [6.264, 3.048, 3.817], [4.872, 2.931, 8.659], [8.777, 2.121, 10.958], [10.443, 4.434, 6.952], [9.91, 1.419, 6.188], [2.007, 1.047, 1.246], [3.387, 3.193, 3.14], [0.701, 7.759, 6.62], [8.466, 2.257, 2.646], [4.261, 2.783, 5.698], [7.802, 5.274, 5.599], [9.854, 4.978, 3.796], [8.436, 8.576, 6.001], [4.797, 0.502, 7.552], [3.431, 8.111, 7.424], [10.644, 6.345, 1.163], [6.026, 2.679, 0.976], [3.996, 4.907, 9.946], [10.308, 9.093, 1.734], [6.526, 1.221, 9.73], [1.464, 2.765, 6.548], [1.75, 6.404, 10.572], [10.738, 3.505, 1.421], [1.571, 10.254, 10.155], [0.915, 1.616, 3.78], [3.615, 7.902, 3.385], [6.513, 8.96, 3.6], [5.913, 7.493, 5.917], [7.157, 3.951, 9.73], [1.727, 4.99, 1.627], [5.478, 10.027, 9.906], [4.957, 5.348, 4.612], [3.863, 10.553, 3.75], [1.312, 10.099, 3.1], [6.458, 0.325, 2.635], [4.162, 6.127, 1.166], [6.101, 8.384, 0.94], [7.323, 10.423, 7.941], [8.181, 6.984, 2.136], [10.465, 0.637, 1.437]]}}, "structure_relaxed_by_dft": {"cubic_cell_side_angstrom": 11.168, "positions_angstrom": {"Al": [[1.088, 4.451, 6.79], [2.27, 5.006, 9.58], [10.441, 10.851, 6.038], [6.407, 0.406, 6.878], [5.587, 10.528, 3.782], [4.637, 6.408, 10.684], [4.663, 3.643, 4.224], [10.946, 9.189, 3.396], [5.38, 2.994, 6.99], [0.259, 4.763, 0.335], [4.807, 9.146, 0.094], [7.095, 2.541, 10.765], [0.13, 8.0, 0.754], [2.428, 6.512, 1.117], [9.744, 6.368, 2.7], [0.783, 0.571, 2.415], [2.892, 9.344, 2.627], [6.905, 8.82, 5.316], [7.045, 10.737, 9.721], [0.28, 1.629, 7.132], [6.732, 2.068, 2.468], [9.651, 2.196, 1.35], [2.672, 11.127, 0.046], [5.639, 4.586, 9.079], [6.177, 5.744, 5.88], [8.638, 9.186, 7.654], [4.808, 1.245, 9.15]], "La": [[8.641, 6.789, 10.563], [10.545, 10.98, 10.185], [9.427, 3.422, 8.833], [10.044, 6.567, 5.842], [8.053, 9.669, 1.829], [3.319, 3.036, 0.796], [8.554, 3.183, 4.913], [5.729, 6.88, 2.782], [2.701, 1.015, 5.193], [0.916, 3.909, 3.473], [2.734, 7.141, 5.541], [1.499, 8.216, 8.777], [5.472, 8.245, 8.28]], "O": [[8.129, 7.879, 8.657], [1.482, 3.772, 10.497], [3.618, 9.975, 1.062], [3.694, 1.127, 10.438], [10.674, 8.298, 10.311], [10.133, 5.045, 10.19], [1.345, 5.31, 5.274], [5.681, 4.805, 7.284], [1.745, 8.072, 1.51], [10.076, 10.217, 4.466], [6.258, 10.516, 5.479], [8.302, 10.214, 10.752], [6.892, 2.094, 6.659], [0.976, 0.116, 6.462], [3.987, 7.951, 10.24], [10.913, 1.673, 8.794], [1.984, 5.394, 7.942], [6.088, 6.294, 9.726], [10.686, 7.494, 3.762], [10.081, 10.113, 7.671], [6.263, 3.054, 3.822], [4.881, 2.939, 8.67], [8.791, 2.125, 10.976], [10.475, 4.461, 6.984], [9.915, 1.442, 6.189], [2.006, 1.037, 1.251], [3.39, 3.206, 3.131], [0.718, 7.752, 6.648], [8.474, 2.285, 2.642], [4.259, 2.787, 5.701], [7.812, 5.305, 5.584], [9.87, 4.976, 3.795], [8.437, 8.575, 6.023], [4.801, 0.515, 7.559], [3.446, 8.162, 7.433], [10.667, 6.353, 1.164], [6.034, 2.69, 0.972], [4.021, 4.91, 9.961], [10.312, 9.101, 1.73], [6.529, 1.222, 9.744], [1.468, 2.767, 6.568], [1.773, 6.404, 10.584], [10.769, 3.506, 1.416], [1.57, 10.27, 10.185], [0.92, 1.626, 3.784], [3.599, 7.903, 3.4], [6.516, 8.967, 3.612], [5.91, 7.504, 5.935], [7.174, 3.955, 9.738], [1.738, 5.003, 1.621], [5.48, 10.037, 9.929], [4.958, 5.357, 4.622], [3.863, 10.565, 3.754], [1.301, 10.111, 3.094], [6.471, 0.329, 2.647], [4.179, 6.136, 1.166], [6.108, 8.394, 0.949], [7.316, 10.424, 7.958], [8.181, 6.971, 2.112], [10.472, 0.636, 1.448]]}}, "run_times": ["melt and quench on the learned potential PET-MAD-S 1.6 (with VASP's single points, to correct its pressure), 6 runs (100 atoms): 5,394 to 8,168 s each on 4 vCPUs (AMD EPYC).", "r²SCAN+rVV10 relaxation in VASP, 6 runs (100 atoms): 460 to 786 s each on 16 vCPUs (AMD EPYC).", "r²SCAN response to a field in VASP, 4 runs (100 atoms): 2,182 to 2,895 s each on 16 vCPUs (AMD EPYC).", "r²SCAN+rVV10 force constants in VASP, 4 runs (100 atoms): 723 to 911 s each on 16 vCPUs (AMD EPYC).", "r²SCAN+rVV10 elastic constants in VASP, 5 runs (100 atoms): 941 to 4,863 s each on 16 vCPUs (AMD EPYC, Intel Xeon).", "HSE06 levels in VASP, 4 runs (100 atoms): 253 to 362 s each on 16 vCPUs (AMD EPYC).", "r²SCAN optical spectrum in VASP, 4 runs (100 atoms): 766 to 874 s each on 16 vCPUs (AMD EPYC, Intel Xeon).", "r²SCAN+rVV10 elastic constants in VASP, with no result: 1,528 s on 16 vCPUs (AMD EPYC)."]}